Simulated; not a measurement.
{"series": "Scattering at the faces of Rh (fcc), with a thin quenched layer of TaN", "what_changes": "the face", "about": "These values are gathered from the members' own records, and the series may have further members that aren't given here. A pair of members is compared in the methods that have both. The methods disagree on it if two put it in opposite orders, each by more than any stated margin, and it's otherwise too close to tell if one is within that margin. Signs are counted likewise. A percentage is null where the mean size is within the margin. Agreement between methods doesn't show that they're right.", "quantities": [{"quantity": "drift_lost", "methods_and_checks": ["Plane-wave PAW DFT in the DFT code gave the probabilities with which the face reflects each Bloch state at the Fermi level of a half-infinite crystal into each other one. Boltzmann's equation then gave what that costs a current along the face, with the crystal's own band velocities and one mean free path for all states. Nothing is fitted. Structures were relaxed in r²SCAN (with rVV10 under a sheet), in cells about 1 nm wide, but for steps and ordered layers. A learned potential first relaxed any defects and roughness, and annealed or melted any cover that was laid at random, which may have ordered. All methods share those structures. Faces and their endings were chosen by their geometry, and not by their energies. drift_lost is 0 for a face that keeps every electron's velocity along it, and 1 for a diffuse one, and it passes 1 where electrons are turned back. One minus it is the specularity that gives a thick film the same resistivity under Fuchs' boundary condition on this crystal's own Fermi surface. That isn't the one that the free-electron formula would fit, nor the share that keeps its wavevector. The added resistivity times the thickness is for one such face on a film that is much thicker than the mean free path, and doesn't depend on that path. Both are means over the current's directions in the face, unless one is named. A point defect's cross-section is the rise in drift_lost over the flat bare face's, times the area for each defect. The atoms are frozen. Left out are roughness on scales beyond the cell, any conduction by surface states or by a covering layer itself, collisions while an electron lingers at the face, and a thin film's own quantised bands. This method missed its lab check. The main method differed from 14 measured rises in resistivity of thin single-crystal films, of 6 elemental metals, by a factor of 1.8 on average (all too low), with a guessed roughness or cover and the other face diffuse. In the one magnet it was over fourfold too low. It differed from 12 measured effects of covering or roughening a face by a factor of 2.0 on average, and on differences between one metal's covers did hardly better than predicting none. Nearly all of those measurements are from one laboratory. No compound has a firm check. Earlier calculations of scattering at faces missed too. For adsorbates in eight small cells, a cutoff of 570 eV, a thicker slab and a denser self-consistent mesh each moved drift_lost by at most 1.5%, four times the summed k-points by at most 3% (but one bare face's by 7%), and a deeper and finer relaxation by at most 6%. Cells 1.5 times as wide moved it by at most 3% for four rough faces and by +13% for an oxidised one, and raised four lone adsorbates' cross-sections by 0 to 23%. A smearing of 0.2 eV can itself change a face's reflections. Quantum wave packets, in tight-binding models fitted to DFT, were run on wide unrelaxed films 4 to 10 nm thick, with a lifetime of 15 fs. Their rise over the bulk's resistivity was the following multiple of this model's for the same finite film: 1.07 to 1.4 for rough Cu(111) and Cu(100), 1.4 to 1.6 for rough Rh(111), 1.6 to 2.4 for rough Mo(100), 0.8 to 0.9 for flat Cu(111), 1.2 to 1.3 for flat Rh(111), and 1.6 to 1.9 for flat Mo(100). On flat Cu(100) they gave a rise of 2 to 4%, where this model gives under 0.5%."], "members": [{"member": "Rh(111)", "note": "Sample 2 of the layer is at least partly crystalline: in its most ordered slice of 16 heavy atoms, the strongest Bragg peak off the normal is 0.91 of the way from that of random places to a lattice's.", "r²SCAN": 0.844, "PBEsol": 0.846, "LAK": 0.859}, {"member": "Rh(100)", "note": "Sample 2 of the layer is at least partly crystalline: in its most ordered slice of 16 heavy atoms, the strongest Bragg peak off the normal is 0.90 of the way from that of random places to a lattice's.", "r²SCAN": 0.769, "PBEsol": 0.762, "LAK": 0.775}], "agreement": {"margin": 0.02, "all methods": {"on_each_member's_sign": {"agree": 2, "disagree": 0}, "on_each_pair's_order": {"agree": 1, "disagree": 0}}, "PBEsol against r²SCAN": {"on_each_member's_sign": {"agree": 2, "disagree": 0}, "on_each_pair's_order": {"agree": 1, "disagree": 0}, "mean_difference": -0.0025, "mean_absolute_difference_as_percent_of_the_mean_size": 0.6, "mean_absolute_difference_in_changes_between_members_as_percent_of_their_mean_size": 12.0}, "LAK against r²SCAN": {"on_each_member's_sign": {"agree": 2, "disagree": 0}, "on_each_pair's_order": {"agree": 1, "disagree": 0}, "mean_difference": 0.0105, "mean_absolute_difference_as_percent_of_the_mean_size": 1.3, "mean_absolute_difference_in_changes_between_members_as_percent_of_their_mean_size": 12.0}}}, {"quantity": "one face's added resistivity times the film's thickness, in µΩ cm nm", "methods_and_checks": ["Plane-wave PAW DFT in the DFT code gave the probabilities with which the face reflects each Bloch state at the Fermi level of a half-infinite crystal into each other one. Boltzmann's equation then gave what that costs a current along the face, with the crystal's own band velocities and one mean free path for all states. Nothing is fitted. Structures were relaxed in r²SCAN (with rVV10 under a sheet), in cells about 1 nm wide, but for steps and ordered layers. A learned potential first relaxed any defects and roughness, and annealed or melted any cover that was laid at random, which may have ordered. All methods share those structures. Faces and their endings were chosen by their geometry, and not by their energies. drift_lost is 0 for a face that keeps every electron's velocity along it, and 1 for a diffuse one, and it passes 1 where electrons are turned back. One minus it is the specularity that gives a thick film the same resistivity under Fuchs' boundary condition on this crystal's own Fermi surface. That isn't the one that the free-electron formula would fit, nor the share that keeps its wavevector. The added resistivity times the thickness is for one such face on a film that is much thicker than the mean free path, and doesn't depend on that path. Both are means over the current's directions in the face, unless one is named. A point defect's cross-section is the rise in drift_lost over the flat bare face's, times the area for each defect. The atoms are frozen. Left out are roughness on scales beyond the cell, any conduction by surface states or by a covering layer itself, collisions while an electron lingers at the face, and a thin film's own quantised bands. This method missed its lab check. The main method differed from 14 measured rises in resistivity of thin single-crystal films, of 6 elemental metals, by a factor of 1.8 on average (all too low), with a guessed roughness or cover and the other face diffuse. In the one magnet it was over fourfold too low. It differed from 12 measured effects of covering or roughening a face by a factor of 2.0 on average, and on differences between one metal's covers did hardly better than predicting none. Nearly all of those measurements are from one laboratory. No compound has a firm check. Earlier calculations of scattering at faces missed too. For adsorbates in eight small cells, a cutoff of 570 eV, a thicker slab and a denser self-consistent mesh each moved drift_lost by at most 1.5%, four times the summed k-points by at most 3% (but one bare face's by 7%), and a deeper and finer relaxation by at most 6%. Cells 1.5 times as wide moved it by at most 3% for four rough faces and by +13% for an oxidised one, and raised four lone adsorbates' cross-sections by 0 to 23%. A smearing of 0.2 eV can itself change a face's reflections. Quantum wave packets, in tight-binding models fitted to DFT, were run on wide unrelaxed films 4 to 10 nm thick, with a lifetime of 15 fs. Their rise over the bulk's resistivity was the following multiple of this model's for the same finite film: 1.07 to 1.4 for rough Cu(111) and Cu(100), 1.4 to 1.6 for rough Rh(111), 1.6 to 2.4 for rough Mo(100), 0.8 to 0.9 for flat Cu(111), 1.2 to 1.3 for flat Rh(111), and 1.6 to 1.9 for flat Mo(100). On flat Cu(100) they gave a rise of 2 to 4%, where this model gives under 0.5%."], "members": [{"member": "Rh(111)", "note": "Sample 2 of the layer is at least partly crystalline: in its most ordered slice of 16 heavy atoms, the strongest Bragg peak off the normal is 0.91 of the way from that of random places to a lattice's.", "r²SCAN": 4.38, "PBEsol": 4.42, "LAK": 4.45}, {"member": "Rh(100)", "note": "Sample 2 of the layer is at least partly crystalline: in its most ordered slice of 16 heavy atoms, the strongest Bragg peak off the normal is 0.90 of the way from that of random places to a lattice's.", "r²SCAN": 5.12, "PBEsol": 5.11, "LAK": 5.11}], "agreement": {"margin": 0.3, "all methods": {"on_each_member's_sign": {"agree": 2, "disagree": 0}, "on_each_pair's_order": {"agree": 1, "disagree": 0}}, "PBEsol against r²SCAN": {"on_each_member's_sign": {"agree": 2, "disagree": 0}, "on_each_pair's_order": {"agree": 1, "disagree": 0}, "mean_difference": 0.015, "mean_absolute_difference_as_percent_of_the_mean_size": 0.5, "mean_absolute_difference_in_changes_between_members_as_percent_of_their_mean_size": 6.8}, "LAK against r²SCAN": {"on_each_member's_sign": {"agree": 2, "disagree": 0}, "on_each_pair's_order": {"agree": 1, "disagree": 0}, "mean_difference": 0.03, "mean_absolute_difference_as_percent_of_the_mean_size": 0.8, "mean_absolute_difference_in_changes_between_members_as_percent_of_their_mean_size": 10.8}}}]}